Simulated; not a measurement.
{"formula": "NaC10NF14", "space_group": "P-1", "property": "Bader charges", "method": {"name": "r²SCAN+rVV10, with Bader's analysis of the density", "program": "our DFT code", "known_error": "In our tests on over 100 crystals, our DFT code's and VASP's mean charges of an element differed by 0.01 e in the median, and by about 0.3 e at most, in perchlorates, where our DFT code's match a calculation with all the electrons."}, "notes": ["Sites are numbered by element in the order of the structure's list, and are given only where an element's atoms differ by 0.05 e or more.", "A Bader charge is not an oxidation state: in a salt it's usually smaller, and in an alloy it also counts how the atoms share the space.", "Our own script averages the atoms' charges, and gives any maximum of the density on a bond between two like atoms of a non-metal or metalloid to those atoms.", "The remaining notes are on the crystal's structure and ground state.", "The gap of a halide in r²SCAN+rVV10 is typically 25 to 35% too narrow, by our tests."], "structure": {"cell": {"a": 6.859, "b": 9.65, "c": 10.324, "alpha": 63.64, "beta": 75.2, "gamma": 74.42}, "sites": [["Na", "2i", 0.1825, 0.0966, 0.4971], ["C", "2i", 0.0633, 0.7782, 0.7739], ["C", "2i", 0.1313, 0.5584, 0.6896], ["C", "2i", 0.189, 0.7696, 0.3158], ["C", "2i", 0.2051, 0.7109, 0.663], ["C", "2i", 0.2757, 0.7655, 0.1807], ["C", "2i", 0.285, 0.8106, 0.3954], ["C", "2i", 0.4284, 0.6593, 0.7018], ["C", "2i", 0.4318, 0.1493, 0.8127], ["C", "2i", 0.4679, 0.805, 0.116], ["C", "2i", 0.4765, 0.852, 0.3228], ["N", "2i", 0.1842, 0.8332, 0.5222], ["F", "2i", -0.0011, 0.7349, 0.3719], ["F", "2i", 0.055, 0.6756, 0.9117], ["F", "2i", 0.0677, 0.4073, 0.3261], ["F", "2i", 0.1252, 0.9051, 0.7626], ["F", "2i", 0.1311, 0.1712, 0.2552], ["F", "2i", 0.1482, 0.4433, 0.8223], ["F", "2i", 0.1772, 0.7234, 0.1123], ["F", "2i", 0.2377, 0.5005, 0.5911], ["F", "2i", 0.2499, 0.106, 0.875], ["F", "2i", 0.4233, 0.0971, 0.6142], ["F", "2i", 0.4446, 0.5572, 0.8395], ["F", "2i", 0.4462, 0.2004, 0.0132], ["F", "2i", 0.4455, 0.4053, 0.3871], ["F", "2i", 0.503, 0.7857, 0.6802]], "relaxed_in": "r²SCAN+rVV10", "starting_structure": "a measured one from the Crystallography Open Database"}, "values": {"mean_charges_e": {"Na": 0.9, "C": 0.97, "N": -1.23, "F": -0.67}, "charges_of_unlike_sites_e": {"C1": 1.89, "C2": 1.88, "C3": 0.53, "C4": 0.51, "C5": 0.65, "C6": 0.58, "C7": 1.87, "C8": 0.65, "C9": 0.65, "C10": 0.51}, "mean_basin_volumes_Å3": {"Na": 8.4, "C": 6.2, "N": 12.9, "F": 14.2}}, "ground_state": {"method": "r²SCAN+rVV10", "program": "our DFT code", "energy_above_hull_meV_per_atom": 273, "magnetic_order": "none"}, "notes_on_the_results": {"notes": ["The basins leave out 3% of the cell, where the density is under 0.001 electrons per bohr³."]}, "run_times": {"this_property": ["Our DFT code, r²SCAN+rVV10 single point with Bader charges (52 atoms, 72 k-points): 53 s on 16 vCPUs (AMD EPYC)."]}}